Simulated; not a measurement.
{"formula": "Rb2AmCl6", "space_group": "I4/m", "property": "altermagnetism and spin splitting", "method": {"name": "r²SCAN+rVV10", "program": "dft", "known_error": "Its classing of a given order agreed with a second analysis for all 137 antiferromagnets in our tests, so it is as sure as the calculated order and structure."}, "notes": ["These values belong to the calculated collinear order, which may well not be the real one, and another order would have others.", "In the calculated order, spins are opposed in half of the Am–Am pairs at 7.05 Å and in 1/4 at 7.36 Å. The real crystal's pattern can be another.", "The values leave out spin–orbit coupling.", "The remaining notes are on the crystal's structure and ground state.", "Nearly all the compounds of Am from which the hull is built are copies of like elements' compounds, so a missing competing phase is likelier than usual.", "A partly filled 5f shell has several states in r²SCAN, and a calculation can end in one that is up to 0.1 eV per atom above the lowest, with another gap and another ranking of the magnetic orders. An order of the 5f electrons can distort a crystal far more here than it really does: in our tests it strained a cubic one by 3.5%. In our tests against measurement, r²SCAN bound trivalent americium too weakly, by about 0.8 eV for each Am atom, and tetravalent by 0.4. So it can make americium divalent where it really isn't.", "The moments on americium are the spins alone, without the orbital moment, which opposes the spin and is usually as large or larger. The real moments on americium, and their order, may be quite different, or they may vanish.", "r²SCAN puts the filled 5f levels of americium too high and the empty ones too low, so the real gap may be much wider than r²SCAN's, as it was by 1.5 to 2 eV in our tests of three dioxides.", "The ground state's band edges weren't searched for again with spin–orbit coupling, so its gap with that may be too wide. The ground state's two gaps alone don't show whether spin–orbit coupling has inverted the bands.", "With spin–orbit coupling a gap in r²SCAN+rVV10 is usually too narrow, unless the bands are inverted, so it needn't be nearer the real one than the gap without.", "r²SCAN+rVV10 can choose the wrong magnetic order, or give one to a crystal that really has none."], "structure": {"cell": {"a": 7.049, "c": 10.832}, "sites": [["Rb", "4d", 0, 0.5, 0.25], ["Am", "2a", 0, 0, 0], ["Cl", "4e", 0, 0, 0.2443], ["Cl", "8h", 0.2102, 0.2963, 0]], "relaxed_in": "r²SCAN+rVV10", "starting_structure": "a guess, made by putting other elements into another crystal's structure, with its cell estimated from like compounds, by learned potentials and a fit to DFT's volumes"}, "values": {"is_altermagnet": false, "largest_spin_moment_within_a_sphere_μB": 5.07}, "ground_state": {"method": "r²SCAN+rVV10", "program": "dft", "energy_above_hull_meV_per_atom": 14, "magnetic_order": "antiferromagnetic"}, "notes_on_the_results": {"notes": ["It isn't an altermagnet, since a translation takes one spin's atoms to the other's, which makes the two spins' bands the same at every k-point. None of the orders that were searched is one.", "The remaining notes are on the crystal's structure and ground state.", "The crystal's relaxation began in space group C2/m with 9 atoms in the primitive cell, and ended within 0.03 Å of the higher symmetry of space group I4/m."]}}